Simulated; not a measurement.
{"formula": "KTlBr4", "space_group": "Pnna", "property": "orbital make-up of the electronic states", "method": {"name": "r²SCAN+rVV10, with Löwdin's projections of the states", "program": "our DFT code", "known_error": "In our tests on 61 crystals, our DFT code and VASP agreed within 0.05 eV on a centre and 1 point on a share nine times in ten, but another choice of orbitals often changes a share by 10 to 60% of itself, and typically moves a centre by 0.1 eV, or by 0.3 for an early metal's d and 0.7 for a metal's p."}, "notes": ["Our DFT code projects the states on free atoms' orbitals, made orthogonal by Löwdin's method, and our own script averages over energy, so counts and shares are approximate.", "A shell's centre is the mean energy of the middle 80% of its filled states, over all its element's atoms, and its marks are the means around their 10% and 90% points. Its count includes its share of the bonds, so a formally empty shell has one too.", "Energies are from the valence-band top, and states are counted down to −17 eV. A shell may have gaps between its marks, so its centre is a mean and needn't be a level. Weight in a distant band can pull a mark far out, and the centre too.", "The shares of the highest filled and the lowest empty state are means over any states that are degenerate with them. Those within 0.3 eV can differ, since a flatter band nearby can outweigh that state.", "The rest of the states lies in shells that aren't named, such as most elements' outer s, or in no orbital, as between the atoms. Most metals' empty p shells aren't projected on, so their neighbours' counts and shares take in part of that weight.", "These states are calculated without spin–orbit coupling, which would split Br 4p and Tl 6p.", "The remaining notes are on the crystal's structure and ground state.", "The gap of a halide in r²SCAN+rVV10 is typically 25 to 35% too narrow, by our tests.", "With spin–orbit coupling a gap in r²SCAN+rVV10 is usually too narrow, so it needn't be nearer the real one than the gap without."], "values": {"filled_shells": {"K 3p": {"electrons_per_atom": 6.0, "centre_eV": -11.71, "lower_mark_eV": -11.8, "upper_mark_eV": -11.7}, "Tl 6s": {"electrons_per_atom": 1.1, "centre_eV": -5.59, "lower_mark_eV": -11.5, "upper_mark_eV": -5.1}, "Tl 6p": {"electrons_per_atom": 1.4, "centre_eV": null, "lower_mark_eV": null, "upper_mark_eV": -1.3}, "Br 4p": {"electrons_per_atom": 5.4, "centre_eV": -1.03, "lower_mark_eV": -2.7, "upper_mark_eV": -0.2}}, "shares_within_0.3_eV_of_the_valence_band_top_percent": {"Br 4p": 98, "the rest": 1}, "shares_within_0.3_eV_of_the_conduction_band_bottom_percent": {"Br 4p": 50, "Tl 6s": 38, "the rest": 11}, "shares_of_the_highest_filled_state_percent": {"Br 4p": 98, "the rest": 2}, "shares_of_the_lowest_empty_state_percent": {"Br 4p": 46, "Tl 6s": 36, "the rest": 18}}, "structure": {"cell": {"a": 7.927, "b": 10.193, "c": 10.382}, "sites": [["K", "4d", 0.1779, 0.25, 0.25], ["Tl", "4c", 0.25, 0, 0.676], ["Br", "8e", 0.0088, 0.5462, 0.3232], ["Br", "8e", 0.1421, 0.6968, 0.959]], "relaxed_in": "r²SCAN+rVV10", "starting_structure": "a calculated one from the Materials Project"}, "ground_state": {"method": "r²SCAN+rVV10", "program": "our DFT code", "energy_above_hull_meV_per_atom": 0, "magnetic_order": "none"}, "notes_on_the_results": {"notes": ["Part of Tl 6p lies far down, among the s bands, which pull its lower mark down to −13.7 eV, and can pull its centre too, which comes out at −5.11 eV, so neither is given as a value.", "The highest energy at which K 3p holds most of the states is −11.63 eV, and the next band begins 1.20 eV above that."]}, "run_times": {"this_property": ["Our DFT code, r²SCAN+rVV10 single point with density of states (24 atoms, 36 k-points, 252-point k-mesh for the density of states): 54 s on 16 vCPUs (AMD EPYC)."]}}